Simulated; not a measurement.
{"formula": "Ag3Al4", "space_group": "R-3m", "property": "electric field gradients and quadrupole couplings", "method": {"name": "r²SCAN", "program": "dft", "known_error": "In our tests on 74 crystals, 83 quadrupole couplings of various elements lay typically 10% from the measured ones, and within 25% four times in five, though small ones can be far off."}, "notes": ["The gradients are for atoms at rest. Vzz is the tensor's principal value of largest size. A coupling is the size of eQVzz/h, for the isotope's tabulated quadrupole moment Q (Stone, IAEA, INDC(NDS)-0833, 2021). A site's number counts its element's sites in the structure's order."], "caution": "Some of these results are doubtful; see the notes after them.", "values": {"sites": {"Ag1": {"Vzz_1e21_V_per_m2": -2.46, "asymmetry": 0.0}, "Ag2": {"Vzz_1e21_V_per_m2": null}, "Al1": {"Vzz_1e21_V_per_m2": -1.1, "asymmetry": 0.0, "Vzz_axis": "along c", "isotope": "27Al", "quadrupole_coupling_size_MHz": 3.9, "highest_NQR_line_MHz": 1.17}, "Al2": {"Vzz_1e21_V_per_m2": -1.08, "asymmetry": 0.0, "Vzz_axis": "along c", "isotope": "27Al", "quadrupole_coupling_size_MHz": 3.82, "highest_NQR_line_MHz": 1.14}}}, "structure": {"cell": {"a": 2.934, "c": 46.369}, "sites": [["Ag", "3a", 0, 0, 0], ["Ag", "6c", 0, 0, 0.1411], ["Al", "6c", 0, 0, 0.2862], ["Al", "6c", 0, 0, 0.4282]], "relaxed_in": "r²SCAN", "starting_structure": "a calculated one from the Alexandria database"}, "ground_state": {"method": "r²SCAN", "program": "dft", "energy_above_hull_meV_per_atom": 14, "magnetic_order": "none"}, "notes_on_the_results": {"notes": ["In 10²¹ V/m², Vzz comes out as −0.52 (asymmetry 0.00) at Ag2. That isn't given as a value, since it changes much with the k-points.", "By Löwdin's projections, Al1's p orbital along the axis of Vzz holds 0.85 electrons, and the two across it 0.70 each on average; Al2's p orbital along the axis of Vzz holds 0.85 electrons, and the two across it 0.71 each on average. These counts move charge from anions to cations, so they compare only between sites with like neighbours, and to about 0.03 electron. In our tests an imbalance of under 0.2 electron followed the gradient poorly.", "At Ag1, a coarser mesh of k-points may change the gradient by up to a quarter, or by 0.04 × 10²¹ V/m² where it is small."]}, "run_times": {"this_property": ["r²SCAN single point with electric field gradients (7 atoms, 4,096 k-points): 8 s on 16 vCPUs (AMD EPYC).", "r²SCAN single point with electric field gradients (7 atoms, 1,936 k-points): 18 s on 4 vCPUs (AMD EPYC).", "r²SCAN single point (7 atoms, 968 k-points): 17 s on 4 vCPUs (AMD EPYC).", "Together these used 4.5 vCPU-minutes."]}}